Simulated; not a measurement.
{"formula": "PdF2", "space_group": "P4_2/mnm", "property": "surface energy and band edges", "of": {"face": "(1 1 0)", "termination": "F, with Pd2F2 at 1.40 Å beneath it as cut"}, "method": {"name": "r²SCAN on a slab, with HSE06 for the band edges that are marked so", "program": "dft"}, "notes": ["The cut breaks 8.4 Pd–F (2.15 Å) bonds per nm², for the two new faces together.", "The slab is bare and stoichiometric. A learned potential (PET-OMat) chose its cut and starting positions, from which r²SCAN relaxed it, with its middle held.", "The remaining notes are on the crystal's structure and ground state.", "r²SCAN can choose the wrong magnetic order, or give one to a crystal that really has none."], "caution": "Some of these results are doubtful; see the notes after them.", "structure": {"cell": {"a": 5.017, "c": 3.348}, "sites": [["Pd", "2a", 0, 0, 0], ["F", "4f", 0.303, 0.303, 0]], "relaxed_in": "r²SCAN", "starting_structure": "a measured one from the Crystallography Open Database", "slab": {"atoms": 36, "thickness_A": 21.3, "surface_cell": {"a": 3.35, "b": 7.1, "gamma": 90.0}}}, "values": {"surface_energy_J_per_m2": null, "ionisation_energy_eV": null, "electron_affinity_eV": null}, "ground_state": {"method": "r²SCAN", "program": "dft", "energy_above_hull_meV_per_atom": 0, "magnetic_order": "antiferromagnetic"}, "notes_on_the_results": {"notes": ["The slab, or the cell that it's set against, may not have kept the crystal's state of spins and orbitals, since the slab has under a quarter of that cell's gap. So its figures are unreliable, and none is given as a value.", "The remaining notes are on the crystal's structure and ground state.", "Without a U, the gap in r²SCAN of a compound with moments on an open d shell can be several times too narrow."], "on_the_method": {"known_error": "None applies, since it gives no value."}}, "run_times": {"this_property": ["The learned potential PET-OMat, first guess at the structure, which DFT may not use (6 atoms): 11 s on 4 vCPUs (AMD EPYC).", "The learned potential PET-OMat, screening and relaxations of candidate slabs, 3 runs (at most 96 atoms): from 32 s (1 face) to 4.1 min (13 faces) on 16 vCPUs (Intel Xeon), summing to 5.2 min.", "r²SCAN relaxation in a fixed cell, 6 runs (spin-polarised, cell with vacuum): from 50 s (36 atoms, 28 k-points, 3 steps) to 12 min (66 atoms, 15 k-points, 7 steps) on 16 vCPUs (Intel Xeon), summing to 23 min.", "r²SCAN single point, 9 runs (spin-polarised): from 20 s (24 atoms, 36 k-points, cell with vacuum) to 3.7 min (48 atoms, 30 k-points, cell with vacuum) on 16 vCPUs (Intel Xeon), summing to 16 min.", "r²SCAN single point, 3 runs (spin-polarised): from 19 s (6 atoms, 360 k-points) to 33 s (24 atoms, 15 k-points, cell with vacuum) on 4 vCPUs (Intel Xeon), summing to 85 s.", "r²SCAN single point with band energies, 3 runs (spin-polarised, cell with vacuum): from 2.0 min (36 atoms, 36 k-points, bands at 28 k-points) to 6.8 min (48 atoms, 30 k-points, bands at 29 k-points) on 16 vCPUs (Intel Xeon), summing to 15 min.", "r²SCAN single point with band energies (6 atoms, 108 k-points, bands at 1 k-point, spin-polarised): 5 s on 4 vCPUs (Intel Xeon).", "HSE06 single point with band energies (6 atoms, 108 k-points, bands at 3 k-points, spin-polarised): 16 s on 16 vCPUs (Intel Xeon).", "HSE06 single point, 3 runs (spin-polarised, cell with vacuum): from 2.5 min (24 atoms, 15 k-points) to 11 min (42 atoms, 8 k-points) on 16 vCPUs (Intel Xeon), summing to 23 min.", "Together these used 22 vCPU-hours.", "These runs were for 3 cuts of its faces together."]}}